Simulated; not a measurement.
{"formula": "La3Fe2Sn4", "space_group": "C2/m", "property": "plasma frequency and Fermi velocity", "method": {"name": "r²SCAN", "program": "The DFT code and BoltzTraP2 26.3.1", "known_error": "In our tests on 28 metals, its plasma frequencies missed the measured ones by 13% in the median and were mostly too high, most of all in the magnets Fe and FeSn, at 1.7 and 2.6 times the measured."}, "notes": ["BoltzTraP2 interpolated the bands from 1682 irreducible k-points. The sums over the Fermi surface are at 300 K, without spin–orbit coupling, averaged over magnetic domains. The plasma frequency is Drude's, unscreened. All electrons are taken to have one mean free path λ, which isn't calculated. Correlations that make electrons heavier are left out.", "These are the figures of the magnetic order that is given, and can change much with that order.", "The remaining notes are on the crystal's structure and ground state.", "r²SCAN puts the magnetic metals Cr, Fe and Co too low in energy beside many of their compounds, so one that has been made can seem unstable, most of all where that element is among its competing phases.", "r²SCAN can give a metal moments that are too large, or that the real one lacks, and can choose the wrong order."], "caution": "The crystal's structure or ground state is in some doubt; see the notes after the results.", "values": {"plasma_frequency_eV": 1.65, "rms_fermi_velocity_1e5_m_per_s": 2.29, "resistivity_times_mean_free_path_1e-16_ohm_m2": 44.7, "lowest_plasma_frequency_eV": 1.51, "highest_plasma_frequency_eV": 1.89, "resistivity_times_mean_free_path_along_best_axis_1e-16_ohm_m2": 36.5, "resistivity_times_mean_free_path_along_worst_axis_1e-16_ohm_m2": 52.1}, "structure": {"cell": {"a": 11.977, "b": 4.619, "c": 8.997, "beta": 106.58}, "sites": [["La", "2a", 0, 0, 0], ["La", "4i", 0.374, 0, 0.3117], ["Fe", "4i", 0.3027, 0, 0.6296], ["Sn", "4i", 0.0963, 0, 0.3934], ["Sn", "4i", 0.292, 0, 0.92]], "relaxed_in": "r²SCAN", "starting_structure": "a guess, made by putting other elements into a structure that a learned potential had relaxed, and scaling its cell"}, "ground_state": {"method": "r²SCAN", "program": "dft", "energy_above_hull_meV_per_atom": 128, "magnetic_order": "antiferromagnetic"}, "notes_on_the_results": {"notes": ["The plasma frequency is 1.89 eV at 9° from [10−1] and 1.51 across that direction, with a root mean square of 1.65. On their own k-mesh, these sums have 0.52 states per eV and atom at the Fermi level.", "The resistivity times λ is 36.5 × 10⁻¹⁶ Ω m² at 20° from a, 48.7 at 20° from the normal to the ab plane and 52.1 along b, with a harmonic mean of 44.7.", "The remaining notes are on the crystal's structure and ground state.", "Started from a learned potential's guess instead, DFT relaxes the crystal into another form, with space group P-1 and 26.49 Å³ per atom, which is 11 meV per atom lower, and which the energy above the hull doesn't count.", "In its magnetic order, a distortion strains the crystal by up to 0.3%, which is averaged out in the structure that is given."]}, "run_times": {"this_property": ["r²SCAN single point with band energies, 11 runs (18 atoms, 240 k-points, spin-polarised): from 1.8 min (bands at 85 k-points) to 3.5 min (bands at 320 k-points) on 16 vCPUs (AMD EPYC), summing to 31 min.", "BoltzTraP2, band interpolation and Boltzmann transport, 4 runs (18 atoms, 16 bands): from 4 s (85 irreducible k-points) to 11 s (1,682 irreducible k-points) on 4 vCPUs (AMD EPYC), summing to 26 s.", "Together these used 8.3 vCPU-hours."]}}